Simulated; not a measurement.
{"film": "amorphous In–Ga–Zn oxide (In:Ga:Zn = 1:1:4)", "defect": "an oxygen vacancy", "method": "Plane-wave PAW DFT in VASP 6.6.1, with the potentials In_d, Ga_d_GW, Zn, O and H, at 450 eV, in a periodic amorphous cell of about 72 metal atoms, made self-consistent at the one k-point (¼, ¼, ¼). Each run begins with a rough one in PBEsol, which in a charged cell gives a BRMIX warning, as it starts from neutral atoms. Every run is a single point at a structure that r²SCAN relaxed in our DFT code, in a cell that a learned potential had quenched. A defect's structure is a minimum from a search about one site. It needn't be the lowest there, nor its charge the stable one. The cell has one defect for about 100 O, and a uniform background cancels any charge. Its O are matched to the perfect film's by the least movement, which also names any vacant site, and a distance from the defect is from the nearest of that site and its H. r²SCAN and LAK are meta-GGAs, and HSE06 is a screened hybrid. A quadrupole coupling, as NMR sees it, is C_Q = eQV_zz/h, where V_zz is the largest principal value in size of the electric field gradient at the nucleus, with the atoms at rest and no spin. η is that tensor's asymmetry, from 0 to 1, and near 1 the sign of C_Q means little. Q is 2.85783 for ²H, −25.58 for ¹⁷O, 772 for ¹¹⁵In, 107 for ⁷¹Ga and 122 for ⁶⁷Zn, in mb (Pyykkö, Mol. Phys. 116, 1328, 2018), the last good to 8%. The cores are frozen, so their polarisation is left out. The atoms described are any H, any hydroxyl's O, the nearest metal to any H on metal and, where electrons are trapped, the nearby metal or pair of metals whose spheres gain most s electrons in r²SCAN. Beside an H, those must also match the metals that hold the electrons in our DFT code. If that leaves no O or no metal, the most changed one is added, which is that within 4 Å whose 1s level the defect moves most, up or down. In, Ga and Zn count as bonded to O within 2.65, 2.35 and 2.5 Å, and to H within 2.45, 2.2 and 2.25, and H to O within 1.3.", "film's_making": "The film is modelled by 6 cubic, periodic and stoichiometric cells of 156 atoms, with no surface and no hydrogen of their own. A learned potential cooled each from a melt, at 10 K/ps from 1,900 to 700 K, at no pressure. 2 more of this film's cells were dropped for beginning to crystallise. r²SCAN relaxed the cells to zero pressure, though a cube keeps a shear stress of about 1 GPa, and aged them: it put a vacancy (neutral, and +2) or a proton at each O, or a hydride beside each metal atom, relaxed, undid that and relaxed again, and kept any form that was over 0.04 eV lower with no O–O or metal–metal bond. A wider search can still find lower ones. A sputtered or ALD film isn't made so, and its structure may differ.", "known_errors": "Against PySCF's r²SCAN with all electrons in 11 small molecules, the gradients at In, Ga and Zn were on average 10 to 12% too small with the usual potentials, and 2 to 4% with semicore ones, which free the next s and p shells. With either they were about 4% too small at O, and 3% too large at H. In four cells of amorphous InGaZnO₄, semicore potentials raised In's by 10%, Ga's by 9% and Zn's by 4%. No value here is corrected for that. In five defects' cells with the usual potentials, a cutoff of 600 eV or four k-points moved an element's in r²SCAN by under 1% on average. No larger cell was tried, and no second code has repeated a film.", "lab_check": "Against seven measured couplings of Zn, Ga and O in crystalline oxides and hydroxides, r²SCAN's median miss was 20%, which misses our bar of 15%, LAK's 20% and HSE06's 18%. r²SCAN's were 20 to 26% too small at three Ga, 43% at the one Zn, and up to 17% too large at three O. With semicore potentials, which we tried afterwards, its median miss was 18%. We found none at In or H, or in a film.", "series": "Quadrupole couplings: oxygen vacancies in amorphous In–Ga–Zn oxide (In:Ga:Zn = 1:1:4)", "cell": {"name": "cell 3, site 128", "atoms_with_no_defect": "In12 Ga12 Zn48 O84", "side_Å": 12.46, "film's_density_g/cm³": 5.7}, "charge": "+2", "metals_about_the_vacant_site_in_the_perfect_film": "InZn3", "atoms_within_4_Å_of_the_defect_or_described_below,_by_their_numbers_in_this_cell,_xyz_in_Å": "the vacant site: 0.00 0.00 0.00; Zn 62: 0.59 1.62 0.99; Zn 39: 1.08 -1.58 -1.28; In 0: 0.04 -1.40 1.99; O 102: -1.39 1.93 0.62; O 97: 1.69 -1.83 0.51; Zn 44: -1.90 1.28 -1.15; O 107: 0.72 0.45 2.61; O 75: -2.50 -0.53 -1.27; O 118: 1.64 2.39 -0.57; O 110: -2.00 -0.40 2.15; O 94: -1.13 -2.78 1.10; O 76: -0.36 -2.65 -1.89; Zn 32: -2.84 -1.60 0.48; O 125: 3.10 0.63 1.17; O 104: -0.81 2.03 -2.62; Ga 23: -2.07 1.46 2.32; O 131: 1.64 -0.83 -2.92; Ga 19: -2.05 -1.93 -2.44; Zn 51: 2.61 -0.24 2.87; Zn 57: 3.71 -1.09 0.55; O 101: 0.36 3.49 1.82", "nuclei": [{"nucleus": "¹⁷O of atom 102", "is": "the most changed O within 4 Å", "neighbours_(and_how_many_O_each_metal_has)": "Ga at 1.89 Å (4 O), Zn at 1.96 Å (4 O), Zn at 2.04 Å (4 O), Zn at 2.09 Å (5 O)", "from_the_defect_Å": 2.46, "in_the_perfect_film": "Ga at 1.84 Å (4 O), Zn at 1.92 Å (5 O), Zn at 1.95 Å (4 O)", "moved_from_there_Å": 0.6, "in_the_perfect_film_in_r²SCAN": {"C_Q_MHz": 4.71, "η": 0.79}, "C_Q_MHz": {"r²SCAN": -2.95, "LAK": -2.81, "HSE06": -3.06}, "η": {"r²SCAN": 0.86, "LAK": 0.91, "HSE06": 0.82}}, {"nucleus": "⁶⁷Zn of atom 39", "is": "the most changed metal within 4 Å", "neighbours": "O at 1.89, 1.90 and 1.90 Å; nearest metal Zn at 3.01 Å", "from_the_defect_Å": 2.31, "in_the_perfect_film": "O at 1.95, 1.95, 1.96 and 2.04 Å; nearest metal In at 3.10 Å", "moved_from_there_Å": 0.38, "in_the_perfect_film_in_r²SCAN": {"C_Q_MHz": -17.1, "η": 0.55}, "C_Q_MHz": {"r²SCAN": 53.8, "LAK": 54.7, "HSE06": 54.5}, "η": {"r²SCAN": 0.24, "LAK": 0.23, "HSE06": 0.27}}], "other_atoms_within_4_Å": {"columns": "the atom (and its neighbours), its distance from the defect in Å, C_Q in MHz in the perfect film in r²SCAN, the same here in r²SCAN, LAK and HSE06, and η here in r²SCAN", "rows": ["Zn 62 (4 O, was 5 O) 1.99 -15.8 14.4 14.9 14.5 0.89", "In 0 (5 O, was 6 O) 2.44 -310 -385 -382 -407 0.56", "O 97 (InZn3) 2.54 -0.97 2.43 2.40 2.51 0.19", "Zn 44 (4 O) 2.57 9.3 20.3 20.9 20.7 0.42", "O 107 (In2Zn2) 2.75 -2.52 2.45 2.38 2.51 0.91", "O 75 (GaZn3) 2.85 2.46 -2.41 -2.32 -2.50 0.47", "O 118 (In2Zn2) 2.95 -3.50 3.71 3.56 3.83 0.98", "O 110 (In2GaZn) 2.97 -2.18 2.46 2.30 2.60 0.82", "O 94 (InGaZn2) 3.20 3.75 4.41 4.13 4.63 0.23", "O 76 (GaZn3) 3.27 -2.71 -2.75 -2.60 -2.91 0.92", "Zn 32 (5 O, was 6 O) 3.30 14.6 16.7 17.1 16.8 0.64", "O 125 (GaZn2, was GaZn3) 3.37 2.72 -3.08 -2.92 -3.20 0.17", "O 104 (InZn3) 3.41 2.16 2.88 2.65 2.99 0.72", "Ga 23 (4 O) 3.44 13.0 -12.9 -12.8 -13.4 0.59", "O 131 (InGaZn) 3.45 5.13 4.81 4.42 5.03 0.31", "Ga 19 (5 O) 3.72 -12.9 -12.9 -13.0 -13.5 0.72", "Zn 51 (4 O) 3.89 19.6 18.4 18.7 18.8 0.55", "Zn 57 (4 O) 3.91 12.4 18.1 18.5 18.6 0.95", "O 101 (InZn3) 3.95 -2.16 -2.34 -2.23 -2.50 0.89"]}, "run_times": ["r²SCAN ground state, with core levels and field gradients, in VASP, 2 runs (155 to 156 atoms): 360 to 456 s each on 16 vCPUs (AMD EPYC, Intel Xeon).", "LAK ground state, with core levels and field gradients, in VASP (155 atoms): 843 s on 16 vCPUs (AMD EPYC).", "HSE06 ground state, with core levels and field gradients, in VASP (155 atoms): 2,203 s on 16 vCPUs (Intel Xeon)."]}